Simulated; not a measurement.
{"subject": "A step of wet etching: the Nb–N bond of NbO(OH)₂–NHNbO(OH)₂, attacked in water by H₃PO₄, with 3 further water molecules", "context": "The cluster is a free molecule that stands for one site of the oxidised surface of a nitride of Nb, with no lattice to hold it. A metal starts with at most four neighbours here, fewer than it has in many solids, and so may react far more easily than its film. Its levels include its uptake of water, which is taken to be fast, so they aren't like for like with a nonmetal's. It can take up only the case's own few waters, which it shares with any second metal, so it may still have too few. The etchant is met in hot phosphoric acid. Clusters and etchants are crossed systematically, so this needn't be a workable etch, and one step's rate isn't a film's etch rate.", "cluster_smiles": "[O]=[Nb]([OH])([OH])[NH:2][Nb:1](=[O])([OH])[OH]", "etchant_smiles": "[OH:3]P(O)(O)=O", "numbered_atoms": "1 is the centre, 2 leaves it, and 3 or an atom like it attacks. Protons on N, O, S and halogens are free to move, so the names are of the starting forms.", "total_charge": 0, "method": {"search": "A learned potential (OrbMol-v2), with a correction for the solvent that we fitted to DFT, searched at random for the complexes, intermediates and saddles, with protons passing directly or by way of the other molecules. It kept only paths on which the named etchant breaks the named bond, though a water may bind the centre too, and which leave the cluster's other bonds whole. So an attack by another of the molecules, on another bond or on a capping group may be faster. It also left out structures with a further bridge to a metal, which can be much lower. Most of that search ran on a quicker network that we taught to copy the potential, which then refined the lowest. A second search tried more of the waters on each metal, and other ways of sharing them and their protons, at the minima and saddles of the likelier paths, and a third did so again at those that then seemed to decide the barrier. DFT converged those that seemed clearly lower, and ωB97M-V chose among them. B3LYP-D4 binds each of a metal's ligands about 10 kJ/mol more weakly than ωB97M-V. That, and its liking for H₃O⁺, were then allowed for in choosing those forms, the paths and the side wells. All structures are closed shells, so no path by way of radicals, or of the solid's own electrons and holes, was searched.", "structures_and_vibrations": "B3LYP-D4 in PySCF, in a C-PCM continuum of water with SMD's radii (but at least 2 Å for metals), then converged the lowest candidates, followed each saddle downhill to both its ends by relaxations in short steps, and gave the vibrations, by differences of its forces. Its basis is def2-SVP on H to F, and def2-TZVP on heavier atoms without the main groups' f functions, with diffuse functions on N, chalcogens and halogens. Every structure, vibration and energy here is from DFT or beyond. ", "energies": "Final energies are single points by PySCF, in the def2-TZVPD basis with density fitting, in SMD's continuum of water at 25 °C, with SMD18's radii for Br and I and at least 2 Å for each metal. Elements past Kr have def2's scalar-relativistic core potentials, and there is no other relativity, no spin–orbit coupling and no counterpoise correction. The second continuum is C-PCM, with 1.2 times the van der Waals radii (1.32 Å for H, and at least 2.4 Å for metals) and no surface tensions. The values in a vacuum are on the same structures. There most ions with two or more negative charges don't bind their last electrons, which only the basis holds in. CCSD(T) is a composite estimate of its basis limit in a vacuum, with ωB97M-V's solvation energy added: Hartree–Fock in quadruple zeta, MP2's correlation extrapolated from triple and quadruple zeta (both by PySCF), and Psi4's DLPNO-CCSD(T) less its local MP2 in triple zeta, with its normal cut-offs, but for a tight one on pairs and looser ones on triples. The bases are jun-cc-pV(n+d)Z for H, B to F and Al to Cl, cc-pwCVnZ for the d block, and aug-cc-pwCVnZ less its highest diffuse shell for the heavier p block, with core potentials from Cu on. The d block's outer cores and the heavier p block's d shells are correlated, and other cores are frozen. On 14 small reactions of ours, the local approximation was 0.014 eV (0.6% of their mean size) from canonical CCSD(T) on average, and at most 0.04 eV (3%), and bound every complex a little too weakly.", "charges_and_bond_orders": "Charges, Wiberg's bond orders (both in intrinsic atomic orbitals) and frontier levels are ωB97M-V's in SMD. Atoms are numbered by their lines in that point's own structure, and angles are in degrees.", "free_energies": "A free energy adds to each method's energy the zero-point and thermal terms of a rigid rotor and harmonic oscillator, with Grimme's free-rotor entropy for soft modes, at 1 mol/L. Each state is the lowest arrangement that was found for it, with no symmetry number or entropy of conformers, so values are for one bond. Changes of conformer and of hydrogen bonds, the moves of protons away from an intermediate's centre or within the reactants' and products' complexes, and a metal's uptake of water are all taken to be fast.", "barriers_and_rates": "The barrier is the largest rise in free energy along the path, from the separate reactants, their complex, or any intermediate that is reached before that rise's top. B3LYP-D4, with estimated thermal terms, judges which minima off the path are so reached. But where such a minimum seemed deep enough to raise the barrier, and its way in lay within about 30 kJ/mol of that top, ωB97M-V at 25 °C settles it for all methods. Every method's barrier is along the path that is lowest by ωB97M-V, which needn't be its own lowest. Rates are Eyring's, with no tunnelling or recrossing. The continuum is that of pure water at 25 °C at every temperature, which is a rough stand-in for a hot or concentrated bath, and its own entropy is counted in the energy. Bringing molecules together costs a gas's entropy here, so a barrier from the separate reactants probably grows too fast with temperature, by roughly 15 kJ/mol in 100 K, and these rates give no reliable activation energy."}, "known_errors": "These calculations missed their check against measurements, in every method. On 31 measured rates of molecules in water, ωB97M-V's barriers are 13 kJ/mol (17%) off on average, which is over a hundredfold in rate. It orders 49 of 53 clearly different pairs of molecules' rates rightly, but its differences are about as far off as the measured ones are large. Against 19 etch rates of Si, Ge and their compounds, each taken as one site's barrier, it's 27 kJ/mol (30%) off, and orders only 16 of 21 clear pairs rightly, so it doesn't predict selectivities. Its 22 activation energies are 30 kJ/mol (51%) too low on average. No molecule tested an oxidation, fluoride's attack on Si, or any bond of Si or Ge but Si–O, and nothing tested HfO₂, ZrO₂, a low-k film or any III–V compound but AlN. For metals, ωB97M-V's barriers are 15 kJ/mol (29%) too low on average for eight exchanges on dissolved Al and Ga. Against nine etch rates of metals' oxides they are 44 (54%) too low, and order only 8 of 14 clear pairs rightly. In our own tests, three new searches in place of the one, with an earlier and less thorough way of following them up, moved 102 barriers by 4 kJ/mol (6%) on average, 13 of them by over 10, and by at most 26. Converging and vibrating the structures again in a triple-zeta basis on every atom moved 21 smaller cases' barriers by 1.2 kJ/mol (1.4%) on average, and by at most 4. The forces leave out the grid's response. Adding it, on a finer grid, moved 34 structures' free energies by 0.3 kJ/mol on average (0.4% of a typical barrier), and by at most 3.", "separate_reactants": {"about": "The zero of every level is the cluster alone at 1 mol/L, and the etchant together with its waters at 1 mol/L, each in the continuum. Its metal has taken up no more water there, so the other levels include any that it then binds.", "cluster": {"centre": "Nb6", "centre's_charge": 1.85, "centre's_neighbours": [{"atoms": "Nb6–N5", "group": "NH(Nb), which leaves", "length_ang": 2.009, "bond_order": 0.88, "charge": -1.02, "hydrogen_bonds_accepted": 0}, {"atoms": "Nb6–O7", "group": "OH", "length_ang": 1.924, "bond_order": 0.88, "charge": -0.82, "hydrogen_bonds_accepted": 0, "angle_from_the_leaving_atom": 110}, {"atoms": "Nb6–O8", "group": "O", "length_ang": 1.729, "bond_order": 1.83, "charge": -0.71, "hydrogen_bonds_accepted": 0, "angle_from_the_leaving_atom": 107}, {"atoms": "Nb6–O9", "group": "OH", "length_ang": 1.924, "bond_order": 0.88, "charge": -0.82, "hydrogen_bonds_accepted": 0, "angle_from_the_leaving_atom": 109}], "highest_filled_eV": -10.074, "lowest_empty_eV": 0.548}, "etchant_with_its_waters": {"molecules": "H₃PO₄ + 3 H₂O", "highest_filled_eV": -11.023, "imaginary_modes_counted_as_real_per_cm": ["14i"]}}, "mechanism": "binding first: the metal takes a new group, beside its waters or in place of one, and the bond breaks afterwards", "lowest_path_found": [{"point": "the reactants' complex", "molecules": "Nb₂H₁₂NO₉⁺ + H₂PO₄⁻", "free_energy_at_25_C_kJ_per_mol": {"ωB97M-V": -75.2, "PBE0-D3(BJ)": -61.3, "r²SCAN-D4": -74.1, "LC-ωPBE-D3(BJ)": -84.6, "ωB97M-V in C-PCM": -77.4}, "energy_without_thermal_terms_by_ωB97M-V_kJ_per_mol": -163.9, "centre": "Nb6", "centre's_charge": 1.82, "centre's_neighbours": [{"atoms": "Nb6–N5", "group": "NH₂(Nb), which leaves", "length_ang": 2.229, "bond_order": 0.46, "charge": -0.94, "hydrogen_bonds_accepted": 0}, {"atoms": "Nb6–O7", "group": "OH₂", "length_ang": 2.229, "bond_order": 0.32, "charge": -0.73, "hydrogen_bonds_accepted": 0, "angle_from_the_leaving_atom": 77}, {"atoms": "Nb6–O8", "group": "OH", "length_ang": 1.936, "bond_order": 0.89, "charge": -0.79, "hydrogen_bonds_accepted": 0, "angle_from_the_leaving_atom": 155}, {"atoms": "Nb6–O9", "group": "O", "length_ang": 1.744, "bond_order": 1.73, "charge": -0.65, "hydrogen_bonds_accepted": 1, "angle_from_the_leaving_atom": 96}, {"atoms": "Nb6–O16", "group": "OH₂", "length_ang": 2.41, "bond_order": 0.19, "charge": -0.74, "hydrogen_bonds_accepted": 0, "angle_from_the_leaving_atom": 79}, {"atoms": "Nb6–O17", "group": "OH", "length_ang": 1.919, "bond_order": 0.92, "charge": -0.78, "hydrogen_bonds_accepted": 0, "angle_from_the_leaving_atom": 90}]}, {"point": "saddle 1", "what": "Between the two ends of its descents, Nb6–O14 forms.", "unstable_mode_per_cm": "82i", "that_mode_mostly_changes": ["Nb6–O14"], "free_energy_at_25_C_kJ_per_mol": {"ωB97M-V": -60.8, "PBE0-D3(BJ)": -46.6, "r²SCAN-D4": -62.7, "LC-ωPBE-D3(BJ)": -68.0, "ωB97M-V in C-PCM": -70.4}, "energy_without_thermal_terms_by_ωB97M-V_kJ_per_mol": -153.1, "centre": "Nb6", "centre's_charge": 1.84, "centre's_neighbours": [{"atoms": "Nb6–N5", "group": "NH₂(Nb), which leaves", "length_ang": 2.196, "bond_order": 0.5, "charge": -0.96, "hydrogen_bonds_accepted": 0}, {"atoms": "Nb6–O7", "group": "O", "length_ang": 1.721, "bond_order": 1.89, "charge": -0.65, "hydrogen_bonds_accepted": 0, "angle_from_the_leaving_atom": 107}, {"atoms": "Nb6–O8", "group": "OH", "length_ang": 1.963, "bond_order": 0.79, "charge": -0.79, "hydrogen_bonds_accepted": 1, "angle_from_the_leaving_atom": 87}, {"atoms": "Nb6–O9", "group": "OH", "length_ang": 1.929, "bond_order": 0.91, "charge": -0.8, "hydrogen_bonds_accepted": 0, "angle_from_the_leaving_atom": 142}, {"atoms": "Nb6–O14", "group": "OH(P)", "length_ang": 3.142, "bond_order": 0.04, "charge": -0.87, "hydrogen_bonds_accepted": 1, "angle_from_the_leaving_atom": 80}, {"atoms": "Nb6–O15", "group": "OH₂", "length_ang": 2.189, "bond_order": 0.36, "charge": -0.72, "hydrogen_bonds_accepted": 0, "angle_from_the_leaving_atom": 81}]}, {"point": "intermediate 1", "what": "an intermediate with the bond whole, and a new group other than water on the metal", "molecules": "Nb₂H₁₄PNO₁₃", "free_energy_at_25_C_kJ_per_mol": {"ωB97M-V": -72.0, "PBE0-D3(BJ)": -51.1, "r²SCAN-D4": -71.2, "LC-ωPBE-D3(BJ)": -78.4, "ωB97M-V in C-PCM": -86.3}, "energy_without_thermal_terms_by_ωB97M-V_kJ_per_mol": -168.7, "centre": "Nb6", "centre's_charge": 1.8, "centre's_neighbours": [{"atoms": "Nb6–N5", "group": "NH₂(Nb), which leaves", "length_ang": 2.218, "bond_order": 0.48, "charge": -0.95, "hydrogen_bonds_accepted": 0}, {"atoms": "Nb6–O7", "group": "O", "length_ang": 1.726, "bond_order": 1.88, "charge": -0.65, "hydrogen_bonds_accepted": 0, "angle_from_the_leaving_atom": 100}, {"atoms": "Nb6–O8", "group": "OH", "length_ang": 1.946, "bond_order": 0.84, "charge": -0.79, "hydrogen_bonds_accepted": 1, "angle_from_the_leaving_atom": 91}, {"atoms": "Nb6–O9", "group": "OH", "length_ang": 1.943, "bond_order": 0.87, "charge": -0.81, "hydrogen_bonds_accepted": 0, "angle_from_the_leaving_atom": 151}, {"atoms": "Nb6–O14", "group": "OH(P)", "length_ang": 2.532, "bond_order": 0.14, "charge": -0.85, "hydrogen_bonds_accepted": 0, "angle_from_the_leaving_atom": 75}, {"atoms": "Nb6–O15", "group": "OH₂", "length_ang": 2.229, "bond_order": 0.33, "charge": -0.72, "hydrogen_bonds_accepted": 0, "angle_from_the_leaving_atom": 80}]}, {"point": "saddle 2", "what": "Between the two ends of its descents, H26 moves from O14 to O17.", "unstable_mode_per_cm": "619i", "that_mode_mostly_changes": ["O14–H26", "O17–H26"], "free_energy_at_25_C_kJ_per_mol": {"ωB97M-V": -53.3, "PBE0-D3(BJ)": -48.2, "r²SCAN-D4": -61.8, "LC-ωPBE-D3(BJ)": -66.9, "ωB97M-V in C-PCM": -58.6}, "energy_without_thermal_terms_by_ωB97M-V_kJ_per_mol": -140.2, "centre": "Nb6", "centre's_charge": 1.8, "centre's_neighbours": [{"atoms": "Nb6–N5", "group": "NH₂(Nb), which leaves", "length_ang": 2.27, "bond_order": 0.41, "charge": -0.95, "hydrogen_bonds_accepted": 0}, {"atoms": "Nb6–O7", "group": "O", "length_ang": 1.732, "bond_order": 1.85, "charge": -0.67, "hydrogen_bonds_accepted": 0, "angle_from_the_leaving_atom": 95}, {"atoms": "Nb6–O8", "group": "OH", "length_ang": 1.954, "bond_order": 0.81, "charge": -0.8, "hydrogen_bonds_accepted": 1, "angle_from_the_leaving_atom": 89}, {"atoms": "Nb6–O9", "group": "OH", "length_ang": 1.937, "bond_order": 0.9, "charge": -0.79, "hydrogen_bonds_accepted": 0, "angle_from_the_leaving_atom": 158}, {"atoms": "Nb6–O14", "group": "O(P)", "length_ang": 2.384, "bond_order": 0.2, "charge": -0.94, "hydrogen_bonds_accepted": 1, "angle_from_the_leaving_atom": 78}, {"atoms": "Nb6–O16", "group": "OH₂", "length_ang": 2.211, "bond_order": 0.34, "charge": -0.73, "hydrogen_bonds_accepted": 0, "angle_from_the_leaving_atom": 80}], "other_changing_bonds": [{"atoms": "O14–H26", "length_ang": 1.235, "bond_order": 0.39}, {"atoms": "O17–H26", "length_ang": 1.185, "bond_order": 0.44}]}, {"point": "intermediate 2", "what": "an intermediate with the bond whole, and a new group other than water on the metal", "molecules": "Nb₂H₁₂PNO₁₂ + H₂O", "free_energy_at_25_C_kJ_per_mol": {"ωB97M-V": -108.6, "PBE0-D3(BJ)": -94.4, "r²SCAN-D4": -106.3, "LC-ωPBE-D3(BJ)": -118.9, "ωB97M-V in C-PCM": -128.6}, "energy_without_thermal_terms_by_ωB97M-V_kJ_per_mol": -196.7, "centre": "Nb6", "centre's_charge": 1.81, "centre's_neighbours": [{"atoms": "Nb6–N5", "group": "NH₂(Nb), which leaves", "length_ang": 2.173, "bond_order": 0.53, "charge": -0.94, "hydrogen_bonds_accepted": 0}, {"atoms": "Nb6–O7", "group": "O", "length_ang": 1.724, "bond_order": 1.9, "charge": -0.63, "hydrogen_bonds_accepted": 0, "angle_from_the_leaving_atom": 96}, {"atoms": "Nb6–O8", "group": "OH", "length_ang": 1.932, "bond_order": 0.92, "charge": -0.78, "hydrogen_bonds_accepted": 0, "angle_from_the_leaving_atom": 95}, {"atoms": "Nb6–O9", "group": "OH₂", "length_ang": 2.391, "bond_order": 0.2, "charge": -0.77, "hydrogen_bonds_accepted": 0, "angle_from_the_leaving_atom": 77}, {"atoms": "Nb6–O14", "group": "O(P)", "length_ang": 2.032, "bond_order": 0.57, "charge": -0.94, "hydrogen_bonds_accepted": 0, "angle_from_the_leaving_atom": 95}, {"atoms": "Nb6–O15", "group": "OH₂", "length_ang": 2.179, "bond_order": 0.36, "charge": -0.71, "hydrogen_bonds_accepted": 0, "angle_from_the_leaving_atom": 159}]}, {"point": "saddle 3", "what": "Between the two ends of its descents, Nb6–N5 breaks.", "unstable_mode_per_cm": "46i", "that_mode_mostly_changes": ["N5–Nb6"], "free_energy_at_25_C_kJ_per_mol": {"ωB97M-V": -79.7, "PBE0-D3(BJ)": -57.1, "r²SCAN-D4": -75.8, "LC-ωPBE-D3(BJ)": -82.9, "ωB97M-V in C-PCM": -99.3}, "energy_without_thermal_terms_by_ωB97M-V_kJ_per_mol": -171.6, "centre": "Nb6", "centre's_charge": 1.84, "centre's_neighbours": [{"atoms": "Nb6–N5", "group": "NH₂(Nb), which leaves", "length_ang": 2.996, "bond_order": 0.08, "charge": -0.91, "hydrogen_bonds_accepted": 0}, {"atoms": "Nb6–O7", "group": "O", "length_ang": 1.719, "bond_order": 1.9, "charge": -0.64, "hydrogen_bonds_accepted": 0, "angle_from_the_leaving_atom": 171}, {"atoms": "Nb6–O8", "group": "OH", "length_ang": 1.964, "bond_order": 0.76, "charge": -0.8, "hydrogen_bonds_accepted": 1, "angle_from_the_leaving_atom": 82}, {"atoms": "Nb6–O9", "group": "OH", "length_ang": 1.95, "bond_order": 0.82, "charge": -0.83, "hydrogen_bonds_accepted": 0, "angle_from_the_leaving_atom": 69}, {"atoms": "Nb6–O10", "group": "O(P)", "length_ang": 2.017, "bond_order": 0.6, "charge": -0.95, "hydrogen_bonds_accepted": 0, "angle_from_the_leaving_atom": 85}, {"atoms": "Nb6–O15", "group": "OH₂", "length_ang": 2.227, "bond_order": 0.33, "charge": -0.72, "hydrogen_bonds_accepted": 0, "angle_from_the_leaving_atom": 73}]}, {"point": "the products' complex", "molecules": "NbH₈PO₉ + NbH₆NO₄", "free_energy_at_25_C_kJ_per_mol": {"ωB97M-V": -153.8, "PBE0-D3(BJ)": -138.0, "r²SCAN-D4": -156.6, "LC-ωPBE-D3(BJ)": -162.9, "ωB97M-V in C-PCM": -175.0}, "energy_without_thermal_terms_by_ωB97M-V_kJ_per_mol": -245.9, "centre": "Nb6", "centre's_charge": 1.83, "centre's_neighbours": [{"atoms": "Nb6–N5", "group": "NH₃(Nb), which leaves", "length_ang": 4.0, "bond_order": 0, "charge": -0.79, "hydrogen_bonds_accepted": 0}, {"atoms": "Nb6–O7", "group": "OH", "length_ang": 1.941, "bond_order": 0.85, "charge": -0.8, "hydrogen_bonds_accepted": 1}, {"atoms": "Nb6–O8", "group": "OH₂", "length_ang": 2.398, "bond_order": 0.2, "charge": -0.75, "hydrogen_bonds_accepted": 0}, {"atoms": "Nb6–O9", "group": "O", "length_ang": 1.744, "bond_order": 1.75, "charge": -0.67, "hydrogen_bonds_accepted": 1}, {"atoms": "Nb6–O10", "group": "O(P)", "length_ang": 2.03, "bond_order": 0.56, "charge": -0.94, "hydrogen_bonds_accepted": 0}, {"atoms": "Nb6–O15", "group": "OH₂", "length_ang": 2.276, "bond_order": 0.28, "charge": -0.7, "hydrogen_bonds_accepted": 0}, {"atoms": "Nb6–O16", "group": "OH", "length_ang": 1.935, "bond_order": 0.88, "charge": -0.8, "hydrogen_bonds_accepted": 0}]}], "barrier": {"at_25_C_kJ_per_mol": {"ωB97M-V": 28.9, "PBE0-D3(BJ)": 37.4, "r²SCAN-D4": 30.5, "LC-ωPBE-D3(BJ)": 36.1, "ωB97M-V in C-PCM": 29.3}, "range_over_the_methods_kJ_per_mol": 8.5, "that_range_as_percent_of_ωB97M-V's_barrier": 29, "by_ωB97M-V_it_runs": "from intermediate 2 to saddle 3", "its_parts_by_ωB97M-V_kJ_per_mol": {"energy_in_a_vacuum": 32.7, "the_continuum": -7.5, "zero_point_energy": 2.3, "thermal_enthalpy": 0.1, "minus_T_times_entropy": 1.3}, "the_same_rise_by_the_structures'_B3LYP-D4_kJ_per_mol": 41.5}, "rates": [{"celsius": 25, "barrier_by_ωB97M-V_kJ_per_mol": 28.9, "log10_of_the_rate_per_second_with_1_mol_per_L_of_etchant": {"ωB97M-V": 7.7, "PBE0-D3(BJ)": 6.2, "r²SCAN-D4": 7.5, "LC-ωPBE-D3(BJ)": 6.5, "ωB97M-V in C-PCM": 7.7}}, {"celsius": 80, "barrier_by_ωB97M-V_kJ_per_mol": 29.0, "log10_of_the_rate_per_second_with_1_mol_per_L_of_etchant": {"ωB97M-V": 8.6, "PBE0-D3(BJ)": 7.3, "r²SCAN-D4": 8.3, "LC-ωPBE-D3(BJ)": 7.5, "ωB97M-V in C-PCM": 8.5}}, {"celsius": 160, "barrier_by_ωB97M-V_kJ_per_mol": 29.2, "log10_of_the_rate_per_second_with_1_mol_per_L_of_etchant": {"ωB97M-V": 9.4, "PBE0-D3(BJ)": 8.4, "r²SCAN-D4": 9.2, "LC-ωPBE-D3(BJ)": 8.6, "ωB97M-V in C-PCM": 9.3}}], "ways_into_side_wells": [{"from": "intermediate 2", "to": "an intermediate with the bond whole, and a new group other than water on the metal", "point": "saddle 4", "what": "Between the two ends of its descents, Nb6–O10 forms.", "unstable_mode_per_cm": "78i", "that_mode_mostly_changes": ["Nb6–O10"], "free_energy_at_25_C_kJ_per_mol": {"ωB97M-V": -68.7, "PBE0-D3(BJ)": -52.4, "r²SCAN-D4": -68.1, "LC-ωPBE-D3(BJ)": -75.0, "ωB97M-V in C-PCM": -73.7}, "energy_without_thermal_terms_by_ωB97M-V_kJ_per_mol": -164.0, "centre": "Nb6", "centre's_charge": 1.82, "centre's_neighbours": [{"atoms": "Nb6–N5", "group": "NH₂(Nb), which leaves", "length_ang": 2.184, "bond_order": 0.51, "charge": -0.95, "hydrogen_bonds_accepted": 0}, {"atoms": "Nb6–O7", "group": "O", "length_ang": 1.721, "bond_order": 1.9, "charge": -0.64, "hydrogen_bonds_accepted": 0, "angle_from_the_leaving_atom": 110}, {"atoms": "Nb6–O8", "group": "OH₂", "length_ang": 2.226, "bond_order": 0.32, "charge": -0.72, "hydrogen_bonds_accepted": 0, "angle_from_the_leaving_atom": 77}, {"atoms": "Nb6–O9", "group": "OH", "length_ang": 1.91, "bond_order": 0.97, "charge": -0.77, "hydrogen_bonds_accepted": 0, "angle_from_the_leaving_atom": 87}, {"atoms": "Nb6–O10", "group": "O(P)", "length_ang": 2.833, "bond_order": 0.08, "charge": -1.04, "hydrogen_bonds_accepted": 1, "angle_from_the_leaving_atom": 88}, {"atoms": "Nb6–O13", "group": "O(P)", "length_ang": 1.993, "bond_order": 0.7, "charge": -0.92, "hydrogen_bonds_accepted": 0, "angle_from_the_leaving_atom": 139}]}], "net_reaction": {"about": "That bond's reaction with the neutral reagent, between separate molecules in the continuum with no explicit water, each at 1 mol/L but for water, which is pure. The form of [NH2][Nb](=[O])([OH])[OH] that is used has NH₃(Nb) and O(Nb) in place of the named form's NH₂(Nb) and OH(Nb), since none was found that is clearly lower by ωB97M-V. Against eight measured equilibria, ωB97M-V's net reactions are 28 kJ/mol (109%) too favourable for the four in which HF replaces a borate's OH, and 6 (47%) off on average for the rest.", "smiles": "O=P(O)(O)O + [O]=[Nb]([OH])([OH])[NH][Nb](=[O])([OH])[OH] >> O=P(O)(O)[O][Nb](=[O])([OH])[OH] + [NH2][Nb](=[O])([OH])[OH]", "free_energy_at_25_C_kJ_per_mol": {"ωB97M-V": -66.2, "PBE0-D3(BJ)": -64.5, "r²SCAN-D4": -67.3, "LC-ωPBE-D3(BJ)": -73.7, "CCSD(T)": -80.7, "ωB97M-V in C-PCM": -50.2}, "energy_without_thermal_terms_by_ωB97M-V_kJ_per_mol": -74.8}, "other_saddles_or_held_points": {"about": "These are the structures' own B3LYP-D4 energies, with no thermal terms, above the reactants' complex. None is on the paths above.", "list": [{"between": ["the products' complex", "an intermediate with the bond whole, and a new group other than water on the metal"], "is_a_saddle": true, "energy_kJ_per_mol": 20.4, "changing_bonds_ang": ["N–Nb 3.20"]}, {"between": ["the reactants' complex", "intermediate 2"], "is_a_saddle": true, "energy_kJ_per_mol": 70.2, "changing_bonds_ang": ["Nb–O 3.35"]}]}, "starts_in_the_search": 9548, "series": ["MO(OH)₂–NHMO(OH)₂, in which what changes is the element M", "NbO(OH)₂–NHNbO(OH)₂ with each etchant"], "structures_ang": {"the separate cluster": ["O 1.255 1.457 -1.244", "Nb 1.661 0.657 0.233", "O 3.178 -0.503 0.009", "O 2.022 1.914 1.643", "N 0.037 -0.434 0.694", "Nb -1.752 -0.740 -0.168", "O -1.504 -1.482 -1.926", "O -2.615 -1.841 0.848", "O -2.686 0.937 -0.311", "H 3.634 -0.669 -0.832", "H 1.944 2.879 1.566", "H 0.176 -0.955 1.574", "H -1.819 -2.357 -2.205", "H -3.532 1.138 0.121"], "the reactants' complex": ["O 0.830 -2.830 0.825", "Nb -0.229 -1.498 1.801", "O -0.249 -1.789 3.496", "O -1.988 -2.103 1.306", "N -0.885 0.522 1.325", "Nb -1.511 0.879 -0.784", "O 0.478 1.878 -0.670", "O -1.729 1.940 -2.389", "O -0.879 -0.621 -1.410", "O 3.988 -0.672 -2.385", "P 2.747 -0.829 -1.580", "O 2.803 -2.243 -0.845", "O 1.506 -0.900 -2.586", "O 2.450 0.242 -0.531", "O 1.655 -0.345 1.823", "O -2.080 2.998 0.213", "O -3.324 0.481 -0.297", "H 2.369 -0.797 2.301", "H -2.252 -2.085 0.370", "H -1.714 0.705 1.901", "H -1.913 2.892 -2.380", "H 0.612 -0.830 -2.151", "H -1.377 3.668 0.232", "H -0.185 1.208 1.620", "H -3.712 -0.405 -0.222", "H 0.637 2.511 -1.387", "H 2.026 -0.116 0.898", "H -2.455 2.992 1.108", "H 1.055 -3.664 1.269", "H 2.042 -2.440 -0.222", "H 1.281 1.252 -0.650"], "saddle 1": ["O 1.743 -0.490 0.846", "Nb 0.293 -1.372 1.280", "O 0.923 -2.540 2.690", "O 0.060 -2.465 -0.249", "N -1.188 0.079 0.460", "Nb -0.724 2.171 -0.019", "O -2.065 3.121 0.493", "O 0.370 2.187 1.612", "O 0.422 3.260 -1.125", "O 0.086 0.371 -3.452", "P 1.308 -0.195 -2.781", "O 2.512 0.120 -3.799", "O 1.317 -1.648 -2.403", "O 1.630 0.709 -1.500", "O -1.571 1.552 -1.939", "O -0.272 0.000 3.008", "O -1.792 -2.392 1.957", "H -0.929 1.066 -2.583", "H 0.526 -2.203 -1.103", "H -1.594 -0.383 -0.359", "H 1.270 1.829 1.516", "H 3.367 -0.252 -3.521", "H 0.335 -3.039 3.279", "H -1.960 0.138 1.135", "H -2.146 -2.123 2.820", "H 1.773 0.220 -0.638", "H -2.420 1.082 -1.961", "H 0.240 -0.149 3.819", "H -0.106 0.939 2.729", "H 1.138 2.757 -1.557", "H -2.544 -2.351 1.345"], "intermediate 1": ["O 1.845 -0.603 1.004", "Nb 0.367 -1.112 1.797", "O 0.916 -2.607 2.884", "O 0.056 -2.452 0.053", "N -1.037 0.151 0.603", "Nb -0.494 2.209 -0.024", "O -1.791 3.093 0.694", "O 0.823 2.342 1.404", "O 0.269 3.447 -1.312", "O 0.100 0.496 -3.367", "P 1.156 -0.150 -2.519", "O 2.601 0.034 -3.185", "O 1.048 -1.606 -2.182", "O 1.211 0.715 -1.154", "O -1.658 1.573 -1.815", "O 0.113 0.228 3.154", "O -1.756 -2.058 2.289", "H -1.066 1.138 -2.514", "H -0.822 -2.833 -0.103", "H -1.319 -0.386 -0.221", "H 1.695 1.933 1.276", "H 2.769 0.928 -3.529", "H 0.377 -3.238 3.385", "H -1.896 0.279 1.147", "H -2.543 -1.894 1.746", "H 1.626 0.218 -0.383", "H -2.440 1.008 -1.708", "H 0.341 1.143 2.885", "H 0.417 -2.132 -0.840", "H 0.885 3.134 -1.994", "H -1.796 -2.998 2.530"], "saddle 2": ["O 0.424 0.834 3.918", "Nb 0.522 0.964 2.205", "O 1.232 -1.121 2.109", "O 2.272 1.350 1.444", "N -1.174 0.081 1.192", "Nb -1.736 0.604 -0.945", "O -3.328 1.155 -0.546", "O -0.670 2.234 -0.787", "O -1.780 0.464 -2.877", "O 1.870 -2.203 -0.110", "P 0.861 -2.021 -1.215", "O -0.334 -2.946 -1.225", "O 1.714 -2.215 -2.569", "O 0.336 -0.536 -1.245", "O -0.297 2.692 1.881", "O -2.401 -1.504 -0.893", "O 1.812 1.365 -1.189", "H -0.837 3.175 2.525", "H 3.108 1.275 1.931", "H -1.108 -0.938 1.260", "H 1.173 -2.191 -3.377", "H -1.048 0.032 -3.346", "H 1.496 -1.560 1.220", "H -2.007 0.335 1.736", "H 1.024 1.974 -1.127", "H 1.184 0.361 -1.237", "H -0.664 2.726 0.064", "H -2.949 -1.799 -0.148", "H -1.638 -2.179 -1.008", "H 0.753 -1.787 2.627", "H 2.191 1.381 -0.267"], "intermediate 2": ["O 2.270 -1.726 1.710", "Nb 1.002 -0.428 2.499", "O 1.121 -0.330 4.214", "O -0.442 -1.821 2.221", "N -0.682 0.894 1.888", "Nb -1.269 0.970 -0.203", "O -2.644 -0.058 -0.045", "O -2.136 2.691 -0.062", "O 0.737 2.269 -0.161", "O -0.005 -2.289 -2.566", "P 0.285 -1.920 -1.154", "O 1.796 -2.243 -0.823", "O -0.609 -2.753 -0.162", "O 0.083 -0.421 -0.808", "O -1.181 1.463 -2.324", "O 2.052 1.119 1.827", "O -0.908 -0.335 -4.142", "H -1.059 0.762 -3.059", "H -1.313 -1.728 2.635", "H -1.515 0.623 2.422", "H -1.659 3.522 -0.217", "H 1.218 2.273 -1.004", "H 1.373 1.915 0.522", "H -0.443 1.841 2.199", "H -0.548 -1.102 -3.618", "H -0.214 -0.105 -4.778", "H -1.791 2.142 -2.652", "H -0.581 -2.413 0.808", "H 2.046 -2.073 0.142", "H 2.584 -2.484 2.229", "H 2.434 1.745 2.462"], "saddle 3": ["O -2.797 1.711 0.167", "Nb -2.230 0.079 0.177", "O -1.369 -2.139 0.312", "O -0.768 0.365 1.774", "N -0.849 0.258 -1.255", "Nb 1.605 1.863 -0.642", "O 3.010 2.852 -0.557", "O 0.465 2.512 0.819", "O 0.633 2.631 -2.148", "O 2.162 0.275 0.470", "P 2.088 -1.282 0.586", "O 3.405 -1.714 1.402", "O 0.939 -1.678 1.490", "O 2.110 -1.873 -0.804", "O 2.189 0.349 -2.166", "O -3.239 -0.667 2.084", "O -3.727 -0.809 -0.682", "H 1.712 0.358 -3.011", "H -0.275 1.213 1.573", "H -0.364 -0.559 -1.626", "H -0.077 -0.359 1.807", "H 1.031 3.353 -2.659", "H -1.303 -2.630 -0.521", "H 4.233 -1.575 0.911", "H -3.753 -1.775 -0.771", "H -0.455 -2.139 0.715", "H 2.175 -0.596 -1.803", "H -2.685 -0.757 2.878", "H -3.766 -1.481 2.020", "H 0.779 3.214 1.411", "H -0.879 1.000 -1.954"], "the products' complex": ["O -4.095 0.571 -1.873", "Nb -2.473 0.276 -1.350", "O -1.409 1.941 -1.758", "O -2.555 -1.264 -0.211", "N -2.551 1.356 0.670", "Nb 0.728 -0.676 1.730", "O 0.106 1.105 2.182", "O 2.906 0.273 1.409", "O -0.789 -1.532 1.831", "O 0.720 -0.275 -0.260", "P 1.556 0.160 -1.490", "O 1.128 1.635 -1.831", "O 1.095 -0.765 -2.682", "O 3.030 0.078 -1.291", "O 1.879 -2.459 0.906", "O 1.524 -1.242 3.400", "O -1.509 -0.621 -2.848", "H -1.667 2.815 -1.428", "H 0.724 1.853 2.152", "H -1.638 1.325 1.148", "H 3.190 0.225 0.461", "H -3.228 0.921 1.303", "H 2.450 -1.113 3.656", "H 0.115 1.801 -1.812", "H 0.086 -0.762 -2.807", "H 1.929 -3.244 1.475", "H 1.625 -2.773 0.022", "H 3.643 -0.076 1.934", "H -2.809 2.344 0.592", "H -1.785 -0.434 -3.759", "H -1.925 -1.442 0.532"], "saddle 4": ["O -2.685 0.268 -1.242", "Nb -1.166 -0.103 -2.000", "O 1.087 -0.649 -2.766", "O -1.021 1.293 -3.343", "N -0.403 -1.447 -0.390", "Nb -0.863 -1.310 1.741", "O -0.922 -2.884 2.433", "O 1.362 -1.332 1.694", "O -2.685 -1.076 1.217", "O -0.961 1.503 1.422", "P -0.530 1.494 2.884", "O 1.015 1.900 2.982", "O -0.601 -0.056 3.267", "O -1.286 2.327 3.856", "O 2.354 0.915 0.798", "O 0.122 1.265 -0.812", "O -1.652 -1.638 -3.061", "H 1.785 1.081 0.015", "H -0.192 1.474 -3.815", "H -0.800 -2.355 -0.665", "H 1.748 -1.507 2.569", "H -2.908 -0.457 0.485", "H 1.220 -0.615 -3.727", "H 1.565 1.584 2.220", "H -1.009 -2.114 -3.611", "H 1.792 -0.098 -2.388", "H 3.274 1.055 0.526", "H 0.200 2.131 -1.245", "H -0.282 1.432 0.128", "H 1.832 -0.517 1.340", "H 0.607 -1.563 -0.513"]}, "run_times": ["search by a learned potential (OrbMol-v2) plus a model of solvation (31 atoms): 946 s on 32 vCPUs (AMD EPYC).", "convergence of saddles, with the descents to their ends, by B3LYP-D4 in C-PCM water, in PySCF, 16 runs (31 atoms): 620 to 2,430 s each on 16 vCPUs (AMD EPYC, Intel Xeon).", "relaxation of the lowest candidates by B3LYP-D4 in C-PCM water, in PySCF, 9 runs (31 atoms): 629 to 1,552 s each on 16 vCPUs (AMD EPYC, Intel Xeon).", "search by a learned potential (OrbMol-v2) plus a model of solvation, 8 runs (9 to 31 atoms): 18 to 2,657 s each on 16 vCPUs (AMD EPYC, Intel Xeon).", "vibrations by B3LYP-D4 in C-PCM water, in PySCF, 8 runs (31 atoms): 1,522 to 3,396 s each on 32 vCPUs (AMD EPYC, Intel Xeon).", "def2-TZVPD single points in PySCF, in four functionals in SMD water, and in ωB97M-V also in C-PCM and a vacuum, 16 runs (31 atoms): 1,649 to 2,215 s each on 8 vCPUs (AMD EPYC, Intel Xeon).", "relaxation of the lowest candidates by B3LYP-D4 in C-PCM water, in PySCF, 2 runs (13 to 14 atoms): 375 to 500 s each on 8 vCPUs (AMD EPYC, Intel Xeon).", "vibrations by B3LYP-D4 in C-PCM water, in PySCF, 4 runs (13 to 17 atoms): 212 to 284 s each on 16 vCPUs (AMD EPYC).", "relaxation of the lowest candidates by B3LYP-D4 in C-PCM water, in PySCF, 5 runs (8 to 17 atoms): 65 to 276 s each on 4 vCPUs (AMD EPYC, Intel Xeon).", "def2-TZVPD single points in PySCF, in four functionals in SMD water, and in ωB97M-V also in C-PCM and a vacuum, 7 runs (8 to 17 atoms): 138 to 562 s each on 4 vCPUs (AMD EPYC, Intel Xeon).", "search by a learned potential (OrbMol-v2) plus a model of solvation, 2 runs (8 to 9 atoms): 139 to 161 s each on 4 vCPUs (AMD EPYC).", "vibrations by B3LYP-D4 in C-PCM water, in PySCF, 3 runs (8 to 9 atoms): 79 to 146 s each on 4 vCPUs (AMD EPYC)."]}